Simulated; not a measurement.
{"formula": "TcIBr3", "space_group": "Cc", "property": "refractive index and optical absorption", "method": {"name": "r²SCAN+rVV10 by independent particles, moved to HSE06's gap, without excitons, local fields, phonons or spin–orbit coupling", "program": "dft", "known_error": "We have no test on magnets, and in our tests on 54 other crystals with direct gaps over 1.2 eV, it missed the refractive index measured below the gap by 3% on average."}, "notes": ["Spin–orbit coupling, which is left out, may change the gap and this spectrum.", "The onsets share the error of HSE06's gap. In our one test on a magnet of a 4d or 5d metal HSE06's gap was about 2 eV wider than the measured one, and in 44 magnetic insulators of 3d metals it missed by 0.7 eV on average.", "The remaining notes are on the crystal's structure and ground state.", "Without a U, the gap in r²SCAN+rVV10 of a compound with moments on an open d shell can be several times too narrow.", "With spin–orbit coupling a gap in r²SCAN+rVV10 is usually too narrow, so it needn't be nearer the real one than the gap without.", "r²SCAN+rVV10 can choose the wrong magnetic order, or give one to a crystal that really has none."], "values": {"refractive_index_at_long_wavelengths": 2.59, "electronic_permittivity": 6.69, "refractive_index_at_589_nm": 3.41, "refractive_index_at_589_nm_by_polarisation": {"at 46° from b": 3.3, "at 47° from b": 3.37, "at 26° from a": 3.57}, "birefringence_at_long_wavelengths": 0.206, "birefringence_at_589_nm": 0.273, "abbe_number": null, "onset_of_direct_absorption_at_1_per_μm_eV": 1.86, "onset_above_band_gap_eV": 0.04, "onset_of_direct_absorption_at_10_per_μm_eV": 1.96, "direct_absorption_at_589_nm_per_μm": 15, "efficiency_of_an_ideal_solar_cell_0.5_μm_thick_by_direct_absorption_percent": 25.3}, "structure": {"cell": {"a": 7.506, "b": 15.547, "c": 6.373, "beta": 123.68}, "sites": [["Tc", "4a", 0, 0.0685, 0], ["I", "4a", 0.2557, 0.1818, 1.0051], ["Br", "4a", 0.2272, 0.0559, 0.4764], ["Br", "4a", 0.2625, 0.3256, 0.4949], ["Br", "4a", 0.2685, 0.4444, 0.0242]], "relaxed_in": "r²SCAN+rVV10", "starting_structure": "a calculated one from the Alexandria database"}, "ground_state": {"method": "r²SCAN+rVV10", "program": "dft", "energy_above_hull_meV_per_atom": 6, "magnetic_order": "antiferromagnetic"}, "notes_on_the_results": {"notes": ["Every transition is moved up by 0.67 eV, which makes the least direct gap 1.84 eV, as in HSE06. That is also its band gap, to within 0.02 eV.", "The transition across r²SCAN+rVV10's least direct gap is weak: its Kane energy 2|p|²/m is 0.03 eV, as a mean over polarisations. The first transition at that point whose mean Kane energy is 1 eV or more lies 2.65 eV higher.", "The polarisations' onsets lie close together: their spread, from where one reaches 1 per μm to where all do, is 0.06 eV.", "Up to 9 eV, the mean ε₂, smoothed by 0.1 eV, has 5 peaks, of which the lowest in energy and the most prominent are 7.2 at 2.3 eV, 5.3 at 3.0 eV, 5.9 at 3.8 eV and 4.9 at 5.7 eV.", "Light of 589 nm lies above the direct gap, so the index there is the real part of a complex one, which we haven't tested and which can change fast with the wavelength. The mean index doesn't rise from 656 nm to 486, where it is 3.49 and 2.52, so it has no Abbe number.", "Sunlight (AM1.5G) offers 19.0 mA/cm² above the band gap of 1.82 eV, of which a film 500 nm thick on a mirror, with no reflection at its front, absorbs 18.0. With only the radiative loss of a perfect absorber with that gap, a film's efficiency would be 25.3%.", "In a magnet one shift for all transitions is crude, and those within an ion's own shell, which colour many such crystals, are missing. Its magnetic order, with its orbitals, has less symmetry than the given structure, and so adds to any difference between polarisations. Domains, or warmth, would average that part out. Local fields would lower the index and the absorption most for light polarised perpendicular to its chains. If p, d or f levels of I form a band edge, spin–orbit coupling mixes them, which can brighten a weak or forbidden transition, though not one that parity forbids."]}, "run_times": {"this_property": ["HSE06 single point with band energies (20 atoms, 18 k-points, bands at 9 k-points, spin-polarised): 2.0 min on 32 vCPUs (Intel Xeon).", "r²SCAN+rVV10 single point with independent-particle optics (20 atoms, 72 k-points, 234 bands, k·p interpolation between the k-points, spin-polarised): 2.4 min on 16 vCPUs (AMD EPYC).", "r²SCAN+rVV10 single point with independent-particle optics (20 atoms, 72 k-points, 1 k-point for the optics, 52 empty bands, spin-polarised): 3.3 min on 16 vCPUs (Intel Xeon).", "Together these used 2.6 vCPU-hours."]}}